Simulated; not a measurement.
{"formula": "YbPSe4", "space_group": "P-1", "property": "Bader charges", "method": {"name": "r²SCAN+rVV10, with Bader's analysis of the density", "program": "our DFT code", "known_error": "In our tests on over 100 crystals, our DFT code's and VASP's mean charges of an element differed by 0.01 e in the median, and by about 0.3 e at most, in perchlorates, where our DFT code's match a calculation with all the electrons."}, "notes": ["Sites are numbered by element in the order of the structure's list, and are given only where an element's atoms differ by 0.05 e or more.", "A Bader charge is not an oxidation state: in a salt it's usually smaller, and in an alloy it also counts how the atoms share the space.", "Our own script averages the atoms' charges, and gives any maximum of the density on a bond between two like atoms of a non-metal or metalloid to those atoms.", "Electrons between the atoms, as in an electride, count as an atom's unless the density has a maximum there.", "The values leave out spin–orbit coupling.", "The remaining notes are on the crystal's structure and ground state.", "r²SCAN binds trivalent Yb too weakly, by about 0.6 eV for each Yb atom beyond its usual error, and divalent YbCl₂ by 0.4, in our tests against measurement. It also puts Yb's filled 4f levels too high, which narrows the gap of a compound of divalent Yb or closes it.", "r²SCAN+rVV10 can give a metal moments that are too large, or that the real one lacks, and can choose the wrong order."], "caution": "The crystal's structure or ground state is in some doubt; see the notes after the results.", "values": {"mean_charges_e": {"Yb": 1.75, "P": 0.5, "Se": -0.56}, "charges_of_unlike_sites_e": {"Se1": -0.6, "Se2": -0.6, "Se3": -0.62, "Se4": -0.43}, "mean_basin_volumes_Å3": {"Yb": 15.8, "P": 14.5, "Se": 31.6}}, "structure": {"cell": {"a": 6.683, "b": 6.807, "c": 6.992, "alpha": 82.72, "beta": 88.1, "gamma": 83.07}, "sites": [["Yb", "2i", 0.2131, 0.2002, 0.0665], ["P", "2i", 0.2953, 0.768, 0.7956], ["Se", "2i", 0.0819, 0.0427, 0.7328], ["Se", "2i", 0.1037, 0.5345, 0.753], ["Se", "2i", 0.3888, 0.755, 0.1001], ["Se", "2i", 0.438, 0.2398, 0.3951]], "relaxed_in": "r²SCAN+rVV10", "starting_structure": "a guess, made by putting other elements into another crystal's structure, and relaxing or resizing it with learned potentials"}, "ground_state": {"method": "r²SCAN+rVV10", "program": "our DFT code", "energy_above_hull_meV_per_atom": 14, "magnetic_order": "antiferromagnetic"}, "notes_on_the_results": {"notes": ["The remaining notes are on the crystal's structure and ground state.", "With an open 4f shell on Yb, the crystal may really have a gap: in our tests r²SCAN left none in NaYbS₂, to which HSE06 gave 2.2 eV."]}, "run_times": {"this_property": ["Our DFT code, r²SCAN+rVV10 single point with Bader charges (24 atoms, 160 k-points, spin-polarised): 13 min on 16 vCPUs (Intel Xeon)."]}}